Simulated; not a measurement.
{"formula": "MnCuSb", "space_group": "F-43m", "property": "phonon spectrum", "method": {"name": "harmonic phonons by finite displacements in r²SCAN", "program": "The DFT code for the forces and phonopy 4.13 for the interpolation, with our own scripts for the force constants and sums", "known_error": "In our tests on crystals that r²SCAN makes magnetic metals, the highest optical frequency at Γ, without any longitudinal shift, was typically 4% from the measured one and at worst 19% (12 crystals), but it gave a stable ferromagnet (hcp Co) a large imaginary mode in two programs."}, "notes": ["The force constants are from frozen waves at 9 distinct wavevectors, on a superlattice that is at least 12 Å across.", "Its magnetic state has less symmetry than its space group, as has any distortion that comes with it, which can split modes, and where it makes two kinds of one named point, the softer is listed.", "The electrons are smeared by 0.15 eV, which weakens any anomaly that comes from the Fermi surface.", "The sums over the modes are given whether or not the crystal survives to each temperature, and leave out anharmonicity, thermal expansion, the electrons' part and the spins' part.", "The k-points can move a metal's low modes far: in our tests a denser mesh raised one by half in one metal, and made a large imaginary one real in another.", "An instability that the Fermi surface causes between the calculated wavevectors could be missed, as could a weak one to a uniform strain.", "The Debye temperature is that of a Debye spectrum with the same mean frequency, and can lie far from the usual one, which rests on the sound waves.", "The dispersion's lines are in the reciprocal axes of the conventional cell, and run from Γ up to the wave that doubles the primitive cell. A point with * is interpolated, which is least sure for the lowest branches, and can make a real mode imaginary. The moments make some equivalent directions unlike. Each line is only one of those, and its indices don't say which.", "The values leave out spin–orbit coupling.", "The remaining notes are on the crystal's structure and ground state.", "r²SCAN can give a metal moments that are too large, or that the real one lacks, and can choose the wrong order.", "r²SCAN's large moments on Mn made several metals' volumes over 5% too large in our tests."], "structure": {"cell": {"a": 6.086}, "sites": [["Mn", "4a", 0, 0, 0], ["Cu", "4c", 0.25, 0.25, 0.25], ["Sb", "4b", 0.5, 0.5, 0.5]], "relaxed_in": "r²SCAN", "starting_structure": "a calculated one from the Materials Project"}, "values": {"has_imaginary_modes": false, "highest_frequency_cm-1": 207, "optical_frequencies_at_gamma_cm-1": [138, 145, 145, 188, 194, 194], "frequencies_at_zone_boundary_cm-1": {"L": [56, 57, 122, 127, 131, 162, 193, 199, 201], "X": [88, 89, 102, 109, 115, 171, 172, 204, 204]}, "dispersion_cm-1": {"(ζ, 0, 0)": {"ζ = 0": [0, 0, 0, 138, 145, 145, 188, 194, 194], "ζ = 1/4*": [31, 35, 56, 136, 141, 146, 191, 195, 195], "ζ = 1/2*": [55, 61, 105, 128, 131, 140, 194, 197, 199], "ζ = 3/4*": [74, 79, 114, 119, 124, 145, 188, 202, 203], "ζ = 1": [88, 89, 102, 109, 115, 171, 172, 204, 204]}, "(ζ, ζ, 0)": {"ζ = 0": [0, 0, 0, 138, 145, 145, 188, 194, 194], "ζ = 1/4*": [37, 46, 80, 135, 140, 142, 193, 196, 196], "ζ = 1/2": [67, 81, 118, 123, 125, 151, 193, 197, 200], "ζ = 3/4*": [86, 97, 108, 110, 117, 161, 179, 201, 204], "ζ = 1": [92, 92, 103, 103, 105, 166, 169, 206, 206]}, "(ζ, ζ, ζ)": {"ζ = 0": [0, 0, 0, 138, 145, 145, 188, 194, 194], "ζ = 1/8*": [24, 26, 52, 138, 143, 144, 190, 195, 195], "ζ = 1/4*": [42, 46, 100, 134, 138, 140, 194, 197, 198], "ζ = 3/8*": [53, 55, 126, 131, 131, 145, 196, 198, 200], "ζ = 1/2": [56, 57, 122, 127, 131, 162, 193, 199, 201]}}, "density_of_states": {"bin_width_cm-1": 20, "percent_of_modes": [0, 1, 4, 9, 9, 15, 18, 8, 2, 22, 11]}, "mean_frequency_cm-1": 138, "mean_frequency_by_element_cm-1": {"Mn": 133, "Cu": 157, "Sb": 125}, "debye_temperature_of_the_mean_frequency_K": 265, "widest_gap_cm-1": 0, "zero_point_energy_meV_per_atom": 25.7, "vibrational_free_energy_meV_per_atom": {"50 K": 25, "100 K": 20, "200 K": -2, "298 K": -35, "600 K": -182, "1000 K": -436}, "vibrational_entropy_J_per_K_mol_atoms": {"50 K": 4.2, "100 K": 13.7, "200 K": 28.0, "298 K": 37.4, "600 K": 54.5, "1000 K": 67.1}, "isochoric_heat_capacity_J_per_K_mol_atoms": {"50 K": 8.9, "100 K": 17.9, "200 K": 22.8, "298 K": 23.9, "600 K": 24.7, "1000 K": 24.9}, "isochoric_specific_heat_at_298_K_J_per_g_K": 0.299, "mean_on_site_force_constant_N_per_m": {"Mn": 63, "Cu": 103, "Sb": 126}, "rms_displacement_along_one_axis_at_298_K_Å": {"Mn": 0.109, "Cu": 0.097, "Sb": 0.084}, "rms_displacement_along_one_axis_at_0_K_Å": {"Mn": 0.051, "Cu": 0.045, "Sb": 0.036}}, "ground_state": {"method": "r²SCAN", "program": "dft", "energy_above_hull_meV_per_atom": 28, "magnetic_order": "antiferromagnetic"}, "notes_on_the_results": {"notes": ["The zone's boundary is listed only where a wave doubles the cell. The softest mode there has 42% of its kinetic energy on Sb, 35% on Cu and 24% on Mn, and moves the atoms mostly across the wavevector. Cu moves furthest.", "The spectrum has no gap wider than 6 cm⁻¹.", "The forces are those of its calculated antiferromagnetic order at 0 K."]}, "run_times": {"this_property": ["r²SCAN single point (6 atoms, 1,200 k-points, spin-polarised): 61 s on 4 vCPUs (AMD EPYC).", "r²SCAN single point, 34 runs (spin-polarised): from 51 s (6 atoms, 1,200 k-points) to 6.1 min (24 atoms, 300 k-points) on 16 vCPUs, summing to 94 min.", "phonopy, phonon spectrum and thermal properties from given force constants (3 atoms): 1 s on 4 vCPUs (Intel Xeon).", "phonopy, phonon density of states from given force constants (3 atoms): 1 s on 4 vCPUs (Intel Xeon).", "phonopy, phonon dispersion from given force constants (3 atoms): 1 s on 4 vCPUs (Intel Xeon).", "Together these used 25 vCPU-hours."]}}